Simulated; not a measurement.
{"formula": "SrTiN2", "space_group": "P4/nmm", "property": "point defect", "of": {"defect": "Sr vacancy"}, "method": {"name": "HSE06 supercell at one k-point, with the atoms held where r²SCAN left them after a search in PBEsol, and corrected for its size", "program": "VASP 6.6.1, with our DFT code for the band gap and the permittivities, and pydefect 0.10.1 for the correction", "known_error": "This sort of defect wasn't checked systematically, but donors' levels deeper than 0.1 eV were 0.3 eV from measured ones on average, and anion vacancies' 0.5 eV."}, "notes": ["Charges from +2 to −2 were calculated, in a supercell of 64 atoms whose images lie 10.9 Å apart. There, at one mean-value k-point, away from Γ, VASP relaxed 14 defect structures with PBEsol, and then, with r²SCAN, the best at each charge that the defect held. A relaxation stops, often at its first step in the second functional, once it is predicted to gain under 4 meV more in the first or 8 meV in the second, and that gain is counted. One that runs out of steps may have up to 50 meV left. The size correction (after Kumagai and Oba) uses a static permittivity of 19 to 28 by axis.", "At a charge of 0 or above, the vacancy's holes can bond the anions around it in many ways. So further starting structures brought those anions together, or moved one towards the empty site. The most promising new structures, if any, were also relaxed in r²SCAN, and count where it finds them clearly lower. A still lower one isn't ruled out.", "Only the nearest neighbours are listed, so longer bonds may be left out.", "The remaining notes are on the crystal's structure and ground state.", "The gap in r²SCAN is typically 20 to 30% too narrow, by our tests."], "caution": "Some of these results are doubtful; see the notes after them.", "structure": {"origin_choice": 2, "cell": {"a": 3.879, "c": 7.706}, "sites": [["Sr", "2c", 0.25, 0.25, 0.3382], ["Ti", "2c", 0.25, 0.25, 0.9133], ["N", "2a", 0.75, 0.25, 0], ["N", "2c", 0.25, 0.25, 0.6765]], "relaxed_in": "r²SCAN", "starting_structure": "a calculated one from the Materials Project"}, "values": {"host_band_gap_eV": 1.96, "stable_charges": [1, -2], "further_charges_may_be_stable": true, "transition_levels": [{"charges": "+1/-2", "above_valence_band_eV": 0.27, "below_conduction_band_eV": 1.69}]}, "ground_state": {"method": "r²SCAN", "program": "our DFT code", "energy_above_hull_meV_per_atom": 0, "magnetic_order": "none"}, "notes_on_the_results": {"notes": ["VASP then ran HSE06 on four of the defect's structures and on the perfect cell, with the atoms held. Those are the states that were stable in r²SCAN or might become so, and the hybrid hasn't tested any other charge. The valence-band top is the perfect cell's highest level, moved by r²SCAN's step from its k-point to the true top, and the gap of 2.0 eV is HSE06's by our DFT code.", "As the Fermi level rises through the gap, the defect's charge goes from +1 to −2. (+1/−2) lies 0.27 eV above the valence-band top and 1.69 eV below the conduction-band bottom. It takes more than one electron at once (negative U), and there the charge 0 lies 0.47 eV higher by a hydrogen-like estimate and −1 lies 0.21 eV higher by a hydrogen-like estimate.", "Counting from the valence-band top, the study from r²SCAN's energies, in the same gap, has (+1/−2) at 0.23 eV.", "At a charge of −2, its 5 nearest N (at first 2.61 to 2.75 Å away) move about 0.15 Å outwards. At a charge of +1, with one unpaired electron and 76% of the atoms' spin on one N and two Ti, one N atom nearby moves 2.9 Å, into the empty site, and then has 1 N at 1.26 Å.", "At a charge of +1, HSE06 leaves a force of 2.0 eV/Å, net of any in the perfect cell, on an atom, so that state might gain up to some tenths of an eV by relaxing.", "The study in r²SCAN has these doubts, which the hybrid hasn't tested. With the Fermi level at the valence-band top, Ti on Sr's site and a distant vacancy of Ti together cost 1.5 eV less, so there this vacancy may turn into such a pair."]}, "run_times": {"this_property": ["Our DFT code, r²SCAN single point (8 atoms, 72 k-points): 4 s on 4 vCPUs (AMD EPYC).", "Our DFT code, HSE06 single point with band energies (8 atoms, 128 k-points, bands at 4 k-points): 36 s on 16 vCPUs (Intel Xeon).", "Our DFT code, r²SCAN single point with band energies (8 atoms, 216 k-points, bands at 4 k-points): 6 s on 4 vCPUs (Intel Xeon 6975P-C).", "Our DFT code, r²SCAN DFPT Γ-point phonons, permittivity and Born charges with their ground state (8 atoms, 192 k-points, further k-points of its own for the field's response): 53 s on 4 vCPUs (Intel Xeon 6975P-C).", "pydefect, finite-size charge corrections, 15 runs: 2 to 4 s each on 4 vCPUs, summing to 36 s.", "Its runs, timed or not, include those on the perfect crystal, and the semilocal search for the defect's structures."]}}